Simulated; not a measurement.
{"formula": "SrSn4Te5", "space_group": "Immm", "property": "spin–orbit splittings at the band edges", "method": {"name": "r²SCAN with spin–orbit coupling", "program": "dft", "known_error": "In our tests on 11 semiconductors with no atom heavier than tellurium, r²SCAN's split-off energies were typically 5% under the measured ones (in Carrier and Wei, arXiv:cond-mat/0403409), while its gaps are usually too narrow, and its spin splittings have had only one test against measurement (Sakano et al., arXiv:1205.3005)."}, "notes": ["The bands, and so the gap, were made self-consistent with spin–orbit coupling, with no atom moved.", "The crystal has an inversion, which with time reversal keeps every level twofold, so no band's spins are split.", "Coordinates of k are in the reciprocal axes of the conventional cell.", "The remaining notes are on the crystal's structure and ground state.", "The ground state's two gaps alone don't show whether spin–orbit coupling has inverted the bands.", "Without spin–orbit coupling, a narrow gap in r²SCAN+rVV10 of a compound of Sb, Te, Hg or Tl can be too wide as well as too narrow.", "With spin–orbit coupling a gap in r²SCAN+rVV10 is usually too narrow, unless the bands are inverted, so it needn't be nearer the real one than the gap without."], "caution": "Some of these results are doubtful; see the notes after them.", "values": {"r²SCAN_gap_without_the_coupling_eV": 0.52, "r²SCAN_gap_with_the_coupling_eV": 0.33, "valence_top_at": "near k = (0, 0.45, 0)", "conduction_bottom_at": "near k = (0, 0.45, 0)", "valence_spin_splitting_meV": 0, "valence_spin_splitting_coefficient_α_eV_Å": 0, "conduction_spin_splitting_meV": 0, "conduction_spin_splitting_coefficient_α_eV_Å": 0}, "structure": {"cell": {"a": 4.526, "b": 6.401, "c": 22.737}, "sites": [["Sr", "2a", 0, 0, 0], ["Sn", "4i", 0, 0, 0.2024], ["Sn", "4i", 0, 0, 0.3989], ["Te", "2d", 0.5, 0, 0.5], ["Te", "4j", 0.5, 0, 0.1054], ["Te", "4j", 0.5, 0, 0.3013]], "relaxed_in": "r²SCAN+rVV10", "starting_structure": "a calculated one from the Alexandria database"}, "ground_state": {"method": "r²SCAN+rVV10", "program": "dft", "energy_above_hull_meV_per_atom": 28, "magnetic_order": "none"}, "notes_on_the_results": {"notes": ["In so narrow a gap the coupling may have inverted the bands, which this calculation doesn't check.", "Without the coupling, neither edge is a threefold level that lies clear of the other bands, so no split-off energy is given."]}, "run_times": {"this_property": ["r²SCAN single point, 2 runs (10 atoms): 9 s (25 k-points) and 20 s (120 k-points) on 4 vCPUs (AMD EPYC).", "r²SCAN single point with band energies, 3 runs (10 atoms, 80 k-points): from 11 s (bands at 64 k-points) to 13 s (bands at 78 k-points) on 16 vCPUs (AMD EPYC), summing to 36 s.", "r²SCAN single point with band energies (10 atoms, 80 k-points, bands at 17 k-points): 19 s on 4 vCPUs (AMD EPYC).", "r²SCAN+SOC single point with band energies (10 atoms, 48 k-points, with a search for the band edges over many further k-points): 51 s on 16 vCPUs (AMD EPYC).", "Together these used 26 vCPU-minutes."]}}